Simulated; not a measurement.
{"formula": "Pd2ZnIn4", "space_group": "R-3m", "property": "electric field gradients and quadrupole couplings", "method": {"name": "r²SCAN", "program": "our DFT code", "known_error": "In our tests on 74 crystals, 83 quadrupole couplings of various elements lay typically 10% from the measured ones, and within 25% four times in five, though small ones can be far off."}, "notes": ["The gradients are for atoms at rest. Vzz is the tensor's principal value of largest size. A coupling is the size of eQVzz/h, for the isotope's tabulated quadrupole moment Q (Stone, IAEA, INDC(NDS)-0833, 2021). A site's number counts its element's sites in the structure's order.", "Spin–orbit coupling is left out, which can move the gradients at and beside In. In our tests it moved some heavy elements' by next to nothing, and Bi's in Bi₂Se₃ by over half.", "The gradient at Pd is what is left of large parts that cancel. In our repeats of gradients over 0.3 × 10²¹ V/m² that passed our other checks, our DFT code's and VASP's sizes differed by over a quarter at 3 of 36 sites of Pd and 12 of 55 of Pt."], "caution": "Some of these results are doubtful; see the notes after them.", "structure": {"cell": {"a": 4.374, "c": 27.083}, "sites": [["Pd", "6c", 0, 0, 0.0945], ["Zn", "3a", 0, 0, 0], ["In", "6c", 0, 0, 0.1994], ["In", "6c", 0, 0, 0.3863]], "relaxed_in": "r²SCAN", "starting_structure": "a calculated one from the Alexandria database"}, "values": {"sites": {"Pd": {"Vzz_1e21_V_per_m2": -3.05, "asymmetry": 0.0, "isotope": "105Pd", "quadrupole_coupling_size_MHz": 48.6, "highest_NQR_line_MHz": 14.6}, "Zn": {"Vzz_1e21_V_per_m2": -7.88, "asymmetry": 0.0, "isotope": "67Zn", "quadrupole_coupling_size_MHz": 23.2, "highest_NQR_line_MHz": 6.97}, "In1": {"Vzz_1e21_V_per_m2": -0.98, "asymmetry": 0.0, "Vzz_axis": "along c (towards a neighbouring Pd)", "isotope": "115In", "quadrupole_coupling_size_MHz": 18.3, "highest_NQR_line_MHz": 3.04}, "In2": {"Vzz_1e21_V_per_m2": 8.79, "asymmetry": 0.0, "Vzz_axis": "along c", "isotope": "115In", "quadrupole_coupling_size_MHz": 164, "highest_NQR_line_MHz": 27.3}}}, "ground_state": {"method": "r²SCAN", "program": "our DFT code", "energy_above_hull_meV_per_atom": 79, "magnetic_order": "none"}, "notes_on_the_results": {"notes": ["By Löwdin's projections, In1's p orbital along the axis of Vzz holds 0.67 electrons, and the two across it 0.63 each on average; In2's p orbital along the axis of Vzz holds 0.64 electrons, and the two across it 0.74 each on average. These counts move charge from anions to cations, so they compare only between sites with like neighbours, and to about 0.03 electron. In our tests an imbalance of under 0.2 electron followed the gradient poorly.", "At Pd and Zn, a coarser mesh of k-points may change the gradient by up to a quarter, or by 0.04 × 10²¹ V/m² where it is small."]}, "run_times": {"this_property": ["Our DFT code, r²SCAN single point with electric field gradients (7 atoms, 2,700 k-points): 12 s on 16 vCPUs (AMD EPYC).", "Our DFT code, r²SCAN single point with electric field gradients (7 atoms, 1,350 k-points): 12 s on 4 vCPUs (AMD EPYC).", "Our DFT code, r²SCAN single point (7 atoms, 722 k-points): 23 s on 4 vCPUs (Intel Xeon).", "Together these used 5.5 vCPU-minutes."]}}